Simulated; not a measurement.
{"material": "amorphous Si₆₃B₂₁K₁₆ oxide", "nominal_atomic_percent": {"B": 7.91, "K": 6.03, "O": 62.34, "Si": 23.73}, "how_its_cells_were_made": "The learned potential PET-MAD-S 1.6 cooled 6 melts of about 101 atoms (starting temperature 4300 to 4500 K) at 120 K/ps, with its pressure corrected to DFT's, to 45% of their starting temperature, and then to 300 K in a few ps. VASP, in r²SCAN+rVV10 without spin, then relaxed each glass's atoms and volume at 0 K. Springs kept the hot anions from pairing. So fast a quench leaves more disorder than a real glass has, and the composition may really crystallise or unmix.", "cell": "Number 2 of 6. One cell's values scatter about the glass's.", "atoms_in_the_cell": {"B": 8, "K": 6, "O": 63, "Si": 24}, "structure": {"method": "A learned potential's quench, last relaxed in r²SCAN+rVV10 by our DFT code.", "cubic_cell_side_angstrom": 11.363, "positions_angstrom": {"B": [[4.76, 3.21, 5.27], [0.92, 7.84, 4.69], [8.69, 6.1, 10.38], [1.92, 5.73, 11.25], [6.64, 1.04, 8.69], [1.98, 6.14, 5.95], [1.08, 10.09, 7.13], [4.94, 1.12, 3.93]], "K": [[4.09, 0.34, 6.7], [3.99, 3.9, 8.35], [0.63, 5.11, 2.87], [4.24, 0.29, 10.78], [3.48, 9.59, 2.8], [6.3, 3.69, 10.7]], "O": [[7.36, 6.42, 10.3], [9.52, 2.15, 10.09], [0.1, 7.53, 1.25], [9.79, 0.09, 3.07], [9.47, 6.5, 0.06], [10.16, 6.22, 4.53], [5.53, 4.11, 6.16], [8.01, 11.22, 5.03], [4.53, 3.91, 4.0], [0.06, 8.02, 5.72], [10.78, 8.26, 10.05], [3.42, 0.9, 3.86], [4.47, 3.99, 1.39], [3.58, 2.85, 10.59], [8.48, 2.51, 1.05], [10.22, 1.31, 5.32], [5.5, 1.67, 8.64], [9.77, 8.2, 7.54], [8.72, 8.1, 5.3], [3.45, 2.99, 6.01], [7.37, 9.03, 10.67], [7.46, 5.02, 7.6], [3.48, 9.21, 0.28], [6.73, 11.15, 9.36], [1.59, 4.85, 5.82], [0.71, 6.04, 10.66], [5.09, 7.61, 10.2], [0.33, 9.84, 8.23], [9.64, 8.67, 2.84], [9.28, 5.32, 9.44], [1.99, 4.55, 0.59], [8.28, 2.1, 3.69], [7.86, 1.5, 8.17], [4.46, 8.21, 7.22], [1.66, 2.95, 4.01], [5.32, 1.75, 2.65], [9.59, 3.43, 7.75], [9.89, 5.88, 6.9], [6.78, 3.91, 2.41], [0.99, 0.66, 2.96], [0.95, 2.4, 6.5], [0.87, 8.54, 3.51], [5.46, 11.11, 4.1], [7.84, 4.85, 5.02], [8.44, 0.07, 11.35], [1.95, 6.94, 4.81], [10.73, 1.17, 0.86], [0.05, 10.09, 1.54], [7.97, 6.69, 3.17], [6.24, 6.73, 6.04], [0.85, 11.17, 6.32], [10.52, 1.07, 7.9], [2.23, 9.38, 6.88], [3.0, 6.54, 11.19], [6.83, 8.08, 8.27], [2.54, 2.24, 1.63], [7.15, 9.2, 3.55], [2.36, 6.65, 7.16], [9.26, 10.18, 9.2], [9.28, 4.36, 2.85], [5.34, 1.92, 5.06], [2.75, 8.24, 9.23], [6.3, 9.48, 6.03]], "Si": [[9.3, 1.44, 0.15], [6.03, 8.11, 6.86], [3.15, 3.38, 0.62], [11.08, 0.2, 2.11], [11.3, 1.15, 6.5], [6.72, 10.3, 4.68], [8.38, 8.16, 3.71], [8.83, 5.53, 3.92], [11.14, 8.7, 2.31], [9.34, 2.01, 8.48], [7.97, 10.44, 10.13], [2.93, 8.11, 7.65], [9.97, 7.32, 6.08], [9.05, 4.95, 7.88], [10.35, 9.08, 8.71], [2.24, 1.69, 3.12], [5.25, 3.37, 2.67], [8.21, 3.18, 2.51], [6.63, 7.82, 9.87], [1.95, 3.29, 5.58], [10.96, 7.09, 11.13], [6.72, 5.16, 6.15], [9.06, 0.83, 4.31], [3.56, 8.0, 10.65]]}}, "density": {"method": "The volume that VASP's r²SCAN+rVV10 gave after the learned potential's quench.", "known_error": "It was 4% from the measured density (root mean square) in 45 oxide glasses and dense films.", "g_per_cm3": 2.27}, "thermal_conductivity": {"method": "Calculated by the harmonic theory of Allen and Feldman, in r²SCAN+rVV10 without spin, by our plane-wave PAW DFT code. That relaxed the cell's atoms again at its volume, to 0.003 eV/Å, and found its force constants by perturbation theory, at 500 eV and Γ. They were interpolated to 4×4×4 wavevectors, with the long-ranged forces of the Born charges. A mode's diffusivity sums its couplings to the others by the heat flux, and we gave that sum's delta function a Gaussian's standard deviation of 1.5 meV, which is four spacings of the lower half of the modes. The modes have Bose–Einstein statistics, and the structure is frozen at every temperature. Anharmonicity, the long free paths of sound waves, any electrons' heat and a film's interfaces are left out.", "known_error": "It usually reads low, and it failed its check on films. For about 55 bulk oxide glasses at room temperature, it gave a median 0.8 of the measured value, and 0.65 to 1.1 for eight in ten. About a quarter of those were measured as diffusivities, which we multiplied by our own heat capacities. For 19 oxide and nitride films the median was 0.8 too, but that range was 0.5 to 1.6, and it predicted the changes between one laboratory's films no better than assuming none. In–Zn and In–Ga–Zn oxides read 0.45 to 0.75, and no oxide of Hf or Zr could be checked. Other temperatures are nearly unchecked, and the cold values can be much lower still, as Si₃N₄'s was at 100 K.", "at_300_k_w_per_m_k": 0.793, "along_x_y_and_z_at_300_k_w_per_m_k": [0.778, 0.822, 0.781], "by_temperature_w_per_m_k": {"100 K": 0.414, "150 K": 0.561, "200 K": 0.664, "250 K": 0.738, "300 K": 0.793, "400 K": 0.871, "500 K": 0.921, "600 K": 0.954}}, "dielectric_response": {"method": "Perturbation theory in r²SCAN+rVV10 by our DFT code, on a shifted 2×2×2 mesh, with the ions' part from the harmonic modes at Γ. One soft mode can dominate that part in a cell.", "known_error": "These weren't themselves checked against measurements. In 356 oxide cells both constants were a median 2% above those of a method in VASP, whose static constant erred by about 25% against measured oxides. That one was 1.6 to 1.8 times too high for five of nine films with much La or Zr, and only 0.4 to 0.6 of the four highest measured constants, those of Nb₂O₅, SrTa₂O₆, LaLuO₃ and a bismuth borate.", "electronic_dielectric_constant": 2.2, "static_dielectric_constant": 4.84, "mean_born_charges_e": {"B": 2.23, "K": 1.18, "O": -1.62, "Si": 3.21}}, "run_times": ["r²SCAN+rVV10 relaxation, perturbation theory with a field and Allen–Feldman sums in our DFT code (101 atoms): 380 s on 16 vCPUs (AMD EPYC)."]}